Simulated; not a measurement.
{"material": "amorphous SiO₂/largely crystalline HfO₂ with an oxide layer of 50% Dy and 50% Zr, at 3.6×10¹⁴ cations/cm²", "family": "thinner and thicker dipole layers between amorphous silica and largely crystalline hafnia", "design": {"dopant": "Dy", "codopant": "Zr", "share": 50, "cations": 4}, "added_cations_1e14_per_cm2": {"Dy": 1.81, "Zr": 1.81}, "method": "Learned potentials made this structure. NEP89 quenched the two films, and PET-MAD relaxed them, and then, with every mass set to 25 u, melted the middle of the stack at 5000 K, held it at 3200 K for 4.5 ps, cooled it to 1400 K in 9 ps and then to 100 K, and relaxed it. r²SCAN in our DFT code at 500 eV (PAW, Γ point, dipole correction) then relaxed it for up to 12 steps, towards 0.12 eV/Å. Atoms tagged 0 stayed where the potentials put them, and those tagged 2 moved as one body. The undoped stacks' and crystalline oxides' values were calculated beforehand in our DFT code, with the same PAW files. A threshold shift is the vacuum step of a blank, which is the same stack with a layer of HfO₂, less this stack's. The learned potential is poor for open 4f shells, so it melted Y in place of Dy, and only the DFT relaxation tells the two apart. There Dy is trivalent, with its 4f electrons held in the core, so their levels are left out of the gap. The blank's layer has as many cations as this one. What HSE06 adds to the blank is taken from a blank with eight. No cell was tested for whether bonds still join the silica to the hafnia.", "check_against_measurements": "At this dose the method failed its check. With La, Al and Y, mean shifts from the blank were 0.165 V off, where predicting no shift gives 0.166, though the three came out in the measured order. From the stack with no layer, which wasn't the check's zero, they were 0.05 V off. The measured values were interpolated or scaled from other doses, and the other elements and quantities are unchecked at this one. Measured with Dy alone, in other stacks: about −0.25 V from a 1 nm cap, of which an unknown share reached the interface (Van Elshocht et al., Journal of Vacuum Science and Technology B 27, 209, 2009). No measured shift was compared for Zr.", "limits": "There is no silicon channel, gate metal or fixed charge, and the layer was put at the interface by hand. The potentials have no explicit long-range electrostatics. PET-MAD's energies favour large dipoles more than r²SCAN's do, so it probably exaggerates differences between layers. The slab's free faces can set its gap. The melt's height is fixed by an assumed volume for each oxide, which the added thickness mostly repeats.", "note": "This is one small glass. Its step scatters from glass to glass by 0.6 to 1.2 V, depending on the layer, so only the mean of many is a prediction. A state's shares are as our DFT code divides it among the atoms, and another division would give other shares.", "caution": "Some of these results are doubtful; see the notes after them.", "zero_of_the_shifts": "The blank only adds HfO₂ to HfO₂, which should shift nothing, yet its vacuum step lies 0.21 ± 0.05 V from that of the stack with no layer, for an unknown cause. So the zero of these shifts is unsure by about that much, and those from the blank were mostly more negative than the measured ones. This layer's mean shift is negative from the blank and positive from the stack with no layer, so the calculation doesn't show which way it moves a threshold.", "threshold_shift_of_all_cells_V": {"mean": -0.064, "standard_error": 0.065, "cells": 128, "mean_from_the_stack_with_no_layer": 0.15}, "r2SCAN": {"vacuum_step_hafnia_less_silica_eV": 0.578, "slab_gap_eV": 2.007, "highest_filled_state_shares": {"O": 0.96, "Si": 0.0, "Hf": 0.04, "Zr": 0.0, "Dy": 0.0}, "lowest_empty_state_shares": {"O": 0.51, "Si": 0.49, "Hf": 0.0, "Zr": 0.0, "Dy": 0.0}, "threshold_shift_V": -1.495, "largest_force_left_eV_per_angstrom": 0.513, "dopants": {"Dy": {"effective_coordination_number": 6.76, "oxygen_bond_angstrom": 2.275, "share_of_its_oxygens_on_Si": 0.07, "share_of_its_oxygens_on_Hf": 0.93}, "Zr": {"effective_coordination_number": 5.11, "oxygen_bond_angstrom": 2.069, "share_of_its_oxygens_on_Si": 0.55, "share_of_its_oxygens_on_Hf": 0.64}}, "Si_O_Si_bridges": 42, "oxygens_on_one_Si": 11, "O_O_bonds": 0}, "structure_from_the_learned_potentials": {"cell_angstrom": [10.5, 10.5, 28.0], "elements": "O Si O O O O O O Si Si O O O Si O O O Si O O Si O O O Si Si O Si Si Si Si O O O O O O Si Si O Si O Si O O O O O Si Si O O O Si O O O Si O O Si O Si O O Si Si O O O O O Hf O O O Hf O O O O O O O O O Hf O Hf O O O O O O O Hf O O O O O Hf O Hf O O O Hf O Hf Hf Hf O O O Hf O Hf Hf O O O Hf Hf O Hf O Hf O O Hf O O O Hf O Hf Hf Hf O Hf O O O O O Zr Dy Dy O Zr O O O", "tags": "11000011000111110101000110110001100010001001010111000100100101010110100021211122221122221212212211122111121222221212111121122122212211111212211111111111111", "positions_angstrom": [[9.587, 4.686, 12.74], [0.962, 0.803, 9.258], [7.84, 9.416, 5.783], [8.157, 5.403, 7.573], [1.144, 0.239, 6.03], [3.814, 4.537, 5.771], [6.377, 8.845, 10.575], [6.788, 0.88, 9.814], [5.002, 1.686, 6.306], [2.759, 5.348, 6.733], [5.724, 2.92, 5.56], [4.442, 9.148, 12.321], [4.336, 10.377, 9.83], [4.13, 10.348, 13.358], [7.316, 5.254, 11.399], [5.14, 6.811, 11.847], [7.448, 3.324, 9.081], [8.899, 5.401, 11.466], [1.737, 1.59, 8.152], [3.654, 1.042, 12.305], [8.158, 5.497, 5.945], [0.932, 2.723, 5.832], [3.029, 6.828, 6.152], [9.381, 4.873, 9.973], [10.05, 8.292, 11.858], [9.995, 9.21, 8.836], [10.299, 8.732, 10.303], [9.471, 4.893, 14.384], [6.322, 9.556, 6.349], [4.019, 7.942, 6.768], [8.679, 4.283, 8.623], [5.162, 5.185, 10.049], [9.197, 6.967, 11.646], [1.177, 5.092, 6.632], [6.14, 9.698, 7.967], [0.122, 8.522, 5.787], [7.532, 3.058, 15.54], [4.744, 5.787, 8.63], [5.435, 4.437, 6.014], [9.903, 0.354, 8.885], [5.722, 5.338, 11.603], [5.652, 0.36, 5.689], [0.051, 3.935, 6.41], [5.416, 4.384, 12.849], [9.838, 3.474, 7.805], [4.725, 2.382, 10.23], [8.956, 8.503, 7.823], [1.957, 0.882, 10.482], [9.129, 10.112, 13.932], [6.137, 2.276, 9.258], [4.578, 7.365, 8.204], [5.369, 8.294, 5.936], [9.338, 4.465, 5.456], [5.75, 8.276, 12.015], [8.583, 6.984, 5.545], [2.973, 9.179, 6.677], [9.217, 9.55, 12.415], [1.333, 9.26, 6.634], [5.412, 1.902, 7.851], [10.329, 6.095, 15.114], [9.041, 8.372, 6.201], [8.962, 4.596, 17.234], [1.845, 1.586, 6.532], [6.793, 8.195, 13.216], [5.596, 4.886, 7.576], [3.748, 1.12, 10.711], [5.924, 10.009, 9.55], [3.397, 1.702, 6.123], [0.173, 10.165, 14.542], [3.217, 5.222, 8.316], [0.969, 8.95, 8.191], [6.674, 5.241, 5.316], [6.501, 7.894, 22.258], [1.022, 9.725, 18.606], [10.457, 6.155, 22.631], [0.944, 6.192, 18.347], [4.576, 9.699, 17.342], [5.979, 2.589, 18.743], [2.399, 9.652, 22.679], [5.204, 9.643, 22.628], [2.717, 4.396, 20.855], [10.498, 4.407, 20.668], [6.15, 9.589, 18.671], [3.203, 0.875, 17.192], [2.399, 6.146, 22.672], [7.973, 0.897, 20.867], [6.499, 0.895, 22.255], [7.645, 9.648, 22.684], [9.864, 6.33, 17.112], [0.004, 0.898, 20.671], [8.656, 9.654, 19.036], [10.449, 2.659, 22.622], [2.723, 0.896, 20.863], [5.712, 0.895, 17.023], [5.254, 7.888, 20.67], [7.976, 7.901, 20.874], [1.647, 1.157, 18.409], [3.397, 6.198, 19.05], [8.6, 2.504, 18.942], [5.247, 4.393, 20.662], [2.393, 2.651, 22.673], [3.186, 4.467, 17.098], [7.16, 0.95, 18.689], [8.7, 6.314, 19.116], [2.031, 4.472, 18.747], [0.006, 7.912, 20.679], [5.016, 2.647, 15.272], [7.97, 4.402, 20.862], [3.837, 6.146, 21.145], [7.64, 2.648, 22.673], [9.088, 6.151, 21.158], [1.25, 4.4, 22.251], [4.496, 6.101, 17.175], [5.252, 0.89, 20.667], [3.364, 7.912, 16.96], [5.202, 6.139, 22.623], [7.341, 7.932, 18.809], [3.556, 9.397, 19.066], [2.067, 8.014, 18.545], [7.056, 7.614, 15.086], [5.198, 2.646, 22.62], [5.86, 8.716, 16.15], [5.692, 4.398, 16.999], [1.255, 7.901, 22.261], [1.25, 0.9, 22.256], [6.049, 6.495, 18.358], [3.839, 9.647, 21.15], [7.645, 6.144, 22.682], [9.083, 2.652, 21.148], [10.027, 3.523, 15.05], [10.455, 9.659, 22.642], [3.834, 2.647, 21.144], [3.184, 2.691, 19.041], [0.723, 8.114, 16.551], [8.19, 0.914, 16.875], [6.73, 1.262, 15.259], [0.316, 1.078, 16.918], [6.495, 4.396, 22.25], [9.502, 2.67, 16.779], [9.092, 9.652, 21.162], [2.724, 7.899, 20.866], [4.523, 2.657, 17.3], [8.558, 9.034, 15.002], [8.295, 0.946, 14.008], [7.906, 5.532, 14.6], [0.735, 3.113, 18.127], [8.318, 7.663, 17.005], [6.084, 4.346, 14.835], [7.237, 4.451, 18.645], [9.721, 9.722, 17.062], [0.842, 8.058, 12.798], [1.386, 8.652, 14.646], [2.997, 9.759, 14.375], [5.404, 6.255, 15.295], [5.455, 0.283, 14.09]]}, "structure_after_r2SCAN": {"cell_angstrom": [10.5, 10.5, 28.0], "elements": "O Si O O O O O O Si Si O O O Si O O O Si O O Si O O O Si Si O Si Si Si Si O O O O O O Si Si O Si O Si O O O O O Si Si O O O Si O O O Si O O Si O Si O O Si Si O O O O O Hf O O O Hf O O O O O O O O O Hf O Hf O O O O O O O Hf O O O O O Hf O Hf O O O Hf O Hf Hf Hf O O O Hf O Hf Hf O O O Hf Hf O Hf O Hf O O Hf O O O Hf O Hf Hf Hf O Hf O O O O O Zr Dy Dy O Zr O O O", "tags": "11000011000111110101000110110001100010001001010111000100100101010110100021211122221122221212212211122111121222221212111121122122212211111212211111111111111", "positions_angstrom": [[9.603, 5.174, 12.686], [0.943, 0.858, 9.29], [7.84, 9.416, 5.783], [8.157, 5.403, 7.573], [1.144, 0.239, 6.03], [3.814, 4.537, 5.771], [6.254, 8.89, 10.525], [6.758, 0.906, 9.81], [5.002, 1.686, 6.306], [2.759, 5.348, 6.733], [5.724, 2.92, 5.56], [4.352, 9.218, 12.369], [4.275, 10.463, 9.799], [3.85, 10.357, 13.412], [7.22, 5.182, 11.479], [5.031, 6.88, 11.698], [7.448, 3.324, 9.081], [8.759, 5.595, 11.382], [1.737, 1.59, 8.152], [3.723, 1.126, 12.324], [8.158, 5.497, 5.945], [0.932, 2.723, 5.832], [3.029, 6.828, 6.152], [9.309, 4.943, 9.962], [9.729, 8.413, 11.796], [9.995, 9.21, 8.836], [10.316, 8.865, 10.332], [9.412, 5.402, 14.311], [6.322, 9.556, 6.349], [4.019, 7.942, 6.768], [8.679, 4.283, 8.623], [5.175, 5.161, 10.008], [8.771, 7.21, 11.292], [1.177, 5.092, 6.632], [6.14, 9.698, 7.967], [0.122, 8.522, 5.787], [7.436, 3.353, 15.22], [4.744, 5.787, 8.63], [5.435, 4.437, 6.014], [9.903, 0.354, 8.885], [5.619, 5.396, 11.565], [5.652, 0.36, 5.689], [0.051, 3.935, 6.41], [5.168, 4.488, 12.77], [9.838, 3.474, 7.805], [4.719, 2.447, 10.22], [8.956, 8.503, 7.823], [1.949, 1.007, 10.502], [8.658, 10.39, 13.769], [6.121, 2.305, 9.267], [4.578, 7.365, 8.204], [5.369, 8.294, 5.936], [9.338, 4.465, 5.456], [5.618, 8.339, 11.949], [8.583, 6.984, 5.545], [2.973, 9.179, 6.677], [8.87, 9.663, 12.329], [1.333, 9.26, 6.634], [5.412, 1.902, 7.851], [10.249, 6.651, 15.008], [9.041, 8.372, 6.201], [8.651, 5.036, 17.025], [1.845, 1.586, 6.532], [6.719, 8.267, 13.082], [5.596, 4.886, 7.576], [3.732, 1.199, 10.729], [5.858, 10.07, 9.526], [3.397, 1.702, 6.123], [-0.426, 10.039, 14.584], [3.217, 5.222, 8.316], [0.969, 8.95, 8.191], [6.674, 5.241, 5.316], [6.211, 8.386, 22.001], [0.776, 10.239, 18.401], [10.167, 6.648, 22.374], [0.706, 6.588, 18.285], [4.334, 10.129, 17.062], [5.727, 3.036, 18.486], [2.109, 10.144, 22.422], [4.914, 10.135, 22.371], [2.427, 4.888, 20.598], [10.208, 4.899, 20.411], [5.843, 10.098, 18.522], [2.999, 1.346, 16.903], [2.11, 6.638, 22.416], [7.683, 1.389, 20.61], [6.209, 1.387, 21.998], [7.355, 10.14, 22.427], [9.584, 6.749, 17.147], [-0.286, 1.39, 20.414], [8.344, 10.121, 18.776], [10.159, 3.151, 22.365], [2.433, 1.389, 20.606], [5.546, 1.276, 16.833], [4.964, 8.38, 20.413], [7.686, 8.393, 20.617], [1.457, 1.628, 18.154], [3.186, 6.71, 18.76], [8.37, 2.969, 18.707], [4.957, 4.885, 20.405], [2.103, 3.143, 22.416], [3.042, 4.942, 16.835], [6.921, 1.382, 18.486], [8.438, 6.839, 18.848], [1.894, 4.926, 18.464], [-0.284, 8.405, 20.422], [4.927, 2.91, 15.021], [7.68, 4.895, 20.604], [3.548, 6.638, 20.888], [7.35, 3.14, 22.416], [8.798, 6.643, 20.901], [0.96, 4.892, 21.994], [4.368, 6.645, 16.96], [4.963, 1.382, 20.41], [2.984, 8.326, 16.62], [4.912, 6.631, 22.366], [6.947, 8.416, 18.473], [3.285, 9.874, 18.75], [1.789, 8.463, 18.319], [6.816, 7.87, 15.017], [4.908, 3.138, 22.363], [5.573, 8.573, 16.525], [5.506, 4.829, 16.702], [0.965, 8.393, 22.004], [0.96, 1.392, 21.999], [5.822, 6.765, 18.332], [3.549, 10.139, 20.893], [7.355, 6.636, 22.425], [8.793, 3.144, 20.891], [9.974, 4.065, 14.99], [10.165, 10.151, 22.385], [3.544, 3.139, 20.887], [2.993, 3.141, 18.775], [0.377, 8.46, 16.623], [7.991, 1.391, 16.667], [6.596, 1.498, 15.04], [0.121, 1.549, 16.66], [6.205, 4.888, 21.993], [9.292, 3.119, 16.628], [8.802, 10.144, 20.905], [2.434, 8.391, 20.609], [4.32, 3.071, 17.029], [7.587, 9.857, 14.908], [8.09, 1.373, 13.565], [7.827, 5.98, 14.517], [0.537, 3.581, 17.92], [8.128, 8.127, 16.71], [5.97, 4.628, 14.674], [6.96, 4.865, 18.452], [9.518, 10.205, 16.91], [0.423, 8.043, 12.786], [0.984, 8.583, 14.644], [2.459, 9.814, 14.053], [5.211, 6.612, 14.976], [4.944, 0.169, 14.547]]}, "notes_on_the_results": {"known_limit": "Where our DFT code holds a lanthanide's 4f shell in the core, it uses pslibrary's PAW files with an added f projector. That projector was set by agreement with VASP, so a repeat in VASP isn't wholly independent. "}, "run_times": ["melt and quench of 2 cells with the learned potential PET-MAD, 64 runs (155 atoms): 1,913 to 5,503 s each on 4 vCPUs (AMD EPYC, Intel Xeon).", "r²SCAN relaxation in our DFT code, 128 runs (155 atoms): 96 to 713 s each on 16 vCPUs (AMD EPYC, Intel Xeon).", "HSE06 single point in our DFT code, 4 runs (155 atoms): 552 to 812 s each on 16 vCPUs (AMD EPYC)."]}